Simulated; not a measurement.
{"formula": "CaFe4Si6", "space_group": "I-42m", "property": "magnetic ordering temperature, exchange couplings and magnons", "method": {"name": "r²SCAN linear response, with a classical Monte Carlo", "program": "The DFT code and UppASD 6.0.2"}, "notes": ["The spins are turned slightly, with all the electrons free to relax, and the energy is mapped on E = −Σ J e·e over pairs of unit vectors, so a positive J favours parallel spins.", "The Curie–Weiss temperature is much rougher than an ordering temperature, and can have the wrong sign where couplings compete.", "A coupling's neighbours are the number of such pairs that an atom of its first site has, on average.", "With the same couplings, quantum spins S would have mean-field and Curie–Weiss temperatures (S + 1)/S times as large as these classical ones.", "The remaining notes are on the crystal's structure and ground state.", "r²SCAN puts the magnetic metals Cr, Fe and Co too low in energy beside many of their compounds, so one that has been made can seem unstable, most of all where that element is among its competing phases.", "r²SCAN can choose the wrong magnetic order, or give one to a crystal that really has none."], "caution": "Some of these results are doubtful; see the notes after them.", "values": {"neel_temperature_K": 95, "mean_field_temperature_K": 201, "curie_weiss_temperature_K": -353, "model_keeps_the_order": true, "magnon_bandwidth_meV": 371, "fastest_magnon_speed_km_per_s": 95, "slowest_magnon_speed_km_per_s": 53, "mean_spins_with_what_they_induce_μB": {"Fe": 0.62}, "chief_couplings": [{"pair": "Fe–Fe", "distance_Å": 2.44, "neighbours": 1, "spins": "parallel", "J_meV": 23.8}, {"pair": "Fe–Fe", "distance_Å": 2.44, "neighbours": 1, "spins": "opposed", "J_meV": -0.2}, {"pair": "Fe–Fe", "distance_Å": 2.71, "neighbours": 1, "spins": "opposed", "J_meV": -26.4}, {"pair": "Fe–Fe", "distance_Å": 4.2, "neighbours": 4, "spins": "half opposed", "J_meV": -5.8}, {"pair": "Fe–Fe", "distance_Å": 4.38, "neighbours": 2, "spins": "half opposed", "J_meV": -6.5}, {"pair": "Fe–Fe", "distance_Å": 4.49, "neighbours": 2, "spins": "parallel", "J_meV": 4.7}, {"pair": "Fe–Fe", "distance_Å": 4.54, "neighbours": 2, "spins": "opposed", "J_meV": -6.8}]}, "structure": {"cell": {"a": 6.032, "c": 8.43}, "sites": [["Ca", "2a", 0, 0, 0], ["Fe", "8i", 0.1591, 0.1591, 0.411], ["Si", "4c", 0, 0.5, 0], ["Si", "8i", 0.1849, 0.1849, 0.7035]], "relaxed_in": "r²SCAN", "starting_structure": "a calculated one from the Alexandria database"}, "ground_state": {"method": "r²SCAN", "program": "dft", "energy_above_hull_meV_per_atom": 164, "magnetic_order": "antiferromagnetic"}, "notes_on_the_results": {"notes": ["In this calculation it is an insulator, with a gap of 0.21 eV. That is judged on a k-mesh, between whose points so narrow a gap may close.", "All of one atom's couplings add up to: Fe +79.2 meV. In such a sum each counts as positive where it favours this order. The model fades them out between 7 and 14 Å, and each sum is of the faded ones, though the chief couplings are given whole. Pairs that the crystal's symmetry relates have different couplings in this order, which no Heisenberg model on a rigid lattice would give. One cause may be that the order strains the cell, so that the pairs' lengths differ from those listed by up to 0.05 Å. The couplings are therefore averaged for all but the magnons, and then add up to: Fe +52.0 meV. In the model, parallel spins lie 72 meV per spin above this order, with the structure held.", "In the model this order is stable against every small turn, so no spiral, canting or other order lies lower.", "Couplings that oppose this order cancel 51% of those that favour it. The Monte Carlo's figure is sensitive to errors in that share.", "The magnons are from linear spin-wave theory without anisotropy. The highest magnons lie above this calculation's gap of about 0.21 eV, though the theory assumes that they lie far below the electrons' own excitations. So their bandwidth may be far too high.", "The response is on a k-mesh of 96 points, with a smearing of 0.05 eV.", "For Cr, Mn, Fe and Ni, r²SCAN's couplings are usually too strong (judging by Alaei et al., arXiv:2504.15764). Classical spins order too low, which partly hides that in the temperature.", "The remaining notes are on the crystal's structure and ground state.", "In its magnetic order, a distortion strains the crystal by up to 0.4% and shifts atoms by up to 0.06 Å, which is averaged out in the structure that is given.", "Calculated moments can open a gap as narrow as this crystal's in one that is really a metal, as r²SCAN's do in TaSe₂, though a real gap may also be wider."]}, "run_times": {"this_property": ["r²SCAN single point (22 atoms, 72 k-points, spin-polarised, light settings): 12 s on 16 vCPUs (Intel Xeon).", "r²SCAN single point with exchange couplings (22 atoms, 96 k-points, spin-polarised): 6.8 min on 16 vCPUs (Intel Xeon).", "UppASD, classical Heisenberg Monte Carlo temperature scan with the model's ground state and spin waves (8 spins and 1,200 couplings per cell, supercells of some thousands of spins): 3.1 min on 2 vCPUs (AMD EPYC).", "Together these used 2.0 vCPU-hours."]}}